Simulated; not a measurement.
{"material": "amorphous SiO₂/largely crystalline HfO₂ with an oxide layer of 75% U and 25% Be", "family": "dipole layers between amorphous silica and largely crystalline hafnia", "design": {"dopant": "Be", "codopant": "U", "share": 75}, "added_cations_1e14_per_cm2": {"Be": 1.81, "U": 5.44}, "method": "Learned potentials made this structure. NEP89 quenched the two films, and PET-MAD relaxed them, and then, with every mass set to 25 u, melted the middle of the stack at 5000 K, held it at 3200 K for 4.5 ps, cooled it to 1400 K in 9 ps and then to 100 K, and relaxed it. r²SCAN at 500 eV (PAW, Γ point, dipole correction) then relaxed it for up to 12 steps, towards 0.12 eV/Å. Atoms tagged 0 stayed where the potentials put them, and those tagged 2 moved as one body. The undoped stacks' and crystalline oxides' values were calculated beforehand in the DFT code, with the same PAW files. A threshold shift is the vacuum step of a blank, which is the same stack with a layer of HfO₂, less this stack's.", "check_against_measurements": "This method missed its check: for six elements, differences between mean shifts were 0.32 V off, where 0.25 was allowed and predicting no change gives 0.44. That supports a large change's direction, and not its size. The other quantities are unchecked. No measured shift was compared for Be. No measured shift was compared for U.", "limits": "There is no silicon channel, gate metal or fixed charge, and the layer was put at the interface by hand. The potentials have no explicit long-range electrostatics. PET-MAD's energies favour large dipoles more than r²SCAN's do, so it probably exaggerates differences between layers. The slab's free faces can set its gap. The melt's height is fixed by an assumed volume for each oxide, which the added thickness mostly repeats.", "note": "This is one small glass. Its step scatters from glass to glass by 0.6 to 1.2 V, depending on the layer, so only the mean of many is a prediction. A state's shares are as the DFT code divides it among the atoms, and another division would give other shares.", "zero_of_the_shifts": "The blank only adds HfO₂ to HfO₂, which should shift nothing, yet its vacuum step lies 0.26 ± 0.05 V from that of the stack with no layer, for an unknown cause. So the zero of these shifts is unsure by about that much, and those from the blank were mostly more negative than the measured ones. This layer's mean shift is negative from the blank and positive from the stack with no layer, so the calculation doesn't show which way it moves a threshold.", "threshold_shift_of_all_cells_V": {"mean": -0.044, "standard_error": 0.062, "cells": 123, "mean_from_the_stack_with_no_layer": 0.228}, "r2SCAN": {"vacuum_step_hafnia_less_silica_eV": -0.261, "slab_gap_eV": 0.753, "highest_filled_state_shares": {"O": 0.95, "Si": 0.0, "Hf": 0.05, "U": 0.0, "Be": 0.0}, "lowest_empty_state_shares": {"O": 0.09, "Si": 0.0, "Hf": 0.0, "U": 0.91, "Be": 0.0}, "threshold_shift_V": -0.765, "largest_force_left_eV_per_angstrom": 0.312, "dopants": {"Be": {"effective_coordination_number": 3.36, "oxygen_bond_angstrom": 1.578, "share_of_its_oxygens_on_Si": 0.29, "share_of_its_oxygens_on_Hf": 0.43}, "U": {"effective_coordination_number": 4.74, "oxygen_bond_angstrom": 2.011, "share_of_its_oxygens_on_Si": 0.23, "share_of_its_oxygens_on_Hf": 0.42}}, "Si_O_Si_bridges": 41, "oxygens_on_one_Si": 14, "O_O_bonds": 0}, "structure_from_the_learned_potentials": {"cell_angstrom": [10.5, 10.5, 30.0], "elements": "O Si O Si O O O O O O Si O Si O O O O Si O Si O O O Si O O Si O O O O Si Si Si O O Si O Si O O O O O O O Si Si Si O Si O Si Si O Si O O O O Si O Si Si O O O O O O Si O O Hf O O O O O O O Hf O O Hf O O Hf Hf Hf Hf O O O O O Hf O O O O O Hf O Hf Hf Hf O Hf O Hf Hf O O O Hf O Hf Hf O O O O Hf O O O O O O Hf O O Hf O O Hf O O Hf Hf O O O O O O U O O O U O U U O O O O O O O O O O O Be O Be U O U", "tags": "1000110001011011010110111001100111110001110011100010011110000100000001001121121222111222111222112121122121211221121121122122122221122211211222111111111111111111111111111111", "positions_angstrom": [[1.048, 3.379, 10.186], [8.499, 0.38, 6.509], [6.005, 5.307, 8.101], [9.253, 5.872, 7.044], [3.866, 9.387, 12.262], [7.036, 3.938, 10.047], [2.183, 1.842, 8.29], [8.112, 10.235, 7.952], [0.698, 2.908, 6.369], [10.039, 8.589, 10.291], [9.8, 2.844, 7.216], [7.86, 6.999, 10.472], [0.977, 1.958, 9.412], [5.594, 0.103, 7.482], [2.521, 5.547, 10.15], [1.062, 9.474, 12.349], [1.512, 9.627, 7.958], [6.377, 7.672, 10.418], [10.091, 1.973, 8.553], [9.378, 7.11, 9.886], [4.568, 3.394, 9.935], [7.318, 10.379, 5.497], [6.299, 1.058, 9.77], [5.166, 1.971, 10.58], [8.422, 2.539, 11.97], [7.854, 5.862, 6.212], [1.434, 7.113, 6.195], [9.235, 0.085, 11.875], [2.839, 8.154, 9.908], [1.994, 0.681, 5.929], [9.397, 4.352, 7.582], [0.015, 9.901, 11.161], [8.74, 1.253, 12.912], [1.12, 4.918, 10.756], [5.74, 6.095, 14.211], [3.528, 6.763, 12.175], [5.011, 2.874, 6.294], [5.503, 6.865, 5.994], [4.252, 7.87, 6.002], [6.085, 8.015, 11.962], [7.956, 5.229, 15.298], [0.878, 0.625, 10.398], [9.069, 6.907, 8.307], [4.816, 9.271, 5.286], [10.372, 5.899, 10.303], [5.058, 6.726, 10.042], [7.336, 5.852, 13.902], [2.5, 8.381, 8.35], [2.096, 2.129, 6.685], [8.59, 2.023, 6.486], [3.496, 6.773, 10.541], [5.71, 4.23, 5.713], [5.738, 3.947, 8.977], [4.711, 3.903, 19.641], [5.889, 2.574, 11.925], [7.19, 3.538, 11.648], [7.016, 10.134, 16.336], [1.685, 7.072, 7.814], [0.053, 6.23, 6.076], [9.991, 10.393, 6.203], [1.025, 9.971, 6.428], [2.634, 2.529, 16.17], [6.66, 10.376, 8.664], [6.28, 5.552, 6.5], [3.852, 8.416, 7.468], [5.303, 1.534, 5.412], [3.381, 3.003, 6.26], [5.571, 2.79, 7.838], [1.128, 8.597, 5.6], [9.927, 1.842, 13.91], [5.718, 0.02, 5.859], [2.946, 6.941, 5.509], [6.05, 7.999, 19.083], [6.566, 1.125, 20.592], [6.401, 9.152, 22.894], [8.04, 7.303, 13.792], [4.803, 10.496, 21.072], [6.399, 3.905, 22.896], [5.623, 2.831, 20.386], [8.152, 3.579, 24.707], [8.151, 8.83, 24.708], [4.649, 5.02, 23.189], [5.652, 4.635, 18.494], [8.702, 7.355, 19.429], [10.031, 8.227, 18.138], [9.9, 9.153, 22.891], [1.158, 1.137, 24.654], [8.15, 10.268, 23.181], [7.905, 8.984, 14.958], [3.0, 9.943, 20.499], [2.165, 1.954, 18.164], [9.903, 1.179, 22.7], [4.652, 1.137, 24.654], [2.898, 3.906, 22.896], [5.837, 9.055, 14.424], [8.102, 10.301, 21.107], [4.652, 10.267, 23.182], [4.435, 0.996, 13.768], [1.148, 3.577, 24.714], [5.898, 2.899, 15.464], [2.91, 8.421, 14.538], [6.4, 6.429, 22.705], [2.9, 7.683, 24.286], [7.998, 5.367, 20.96], [2.9, 2.43, 24.281], [6.945, 6.29, 19.42], [9.901, 2.433, 24.282], [4.556, 8.095, 16.814], [9.891, 6.04, 20.53], [1.146, 8.83, 24.708], [1.15, 5.018, 23.189], [6.699, 4.19, 16.702], [3.212, 5.877, 15.647], [2.903, 1.183, 22.694], [1.111, 10.184, 21.098], [2.617, 6.32, 20.209], [4.646, 3.577, 24.71], [9.874, 0.543, 20.468], [5.875, 0.984, 15.139], [9.904, 3.902, 22.895], [8.143, 1.14, 24.652], [2.067, 2.194, 12.97], [1.156, 6.39, 24.658], [1.149, 10.269, 23.181], [9.921, 4.649, 19.148], [2.905, 6.433, 22.702], [2.899, 9.158, 22.899], [9.9, 6.429, 22.704], [8.152, 6.389, 24.66], [1.739, 0.327, 14.699], [9.512, 2.92, 18.519], [6.399, 1.18, 22.696], [4.652, 8.827, 24.708], [6.401, 7.681, 24.286], [1.19, 5.239, 21.115], [3.846, 1.118, 10.802], [9.901, 7.685, 24.284], [9.881, 10.034, 18.756], [0.858, 4.368, 14.919], [6.398, 2.432, 24.279], [8.152, 5.019, 23.187], [4.651, 6.386, 24.664], [4.562, 0.393, 16.537], [4.34, 5.162, 20.644], [0.629, 1.96, 19.511], [7.39, 4.837, 12.615], [8.69, 7.896, 16.485], [1.018, 8.825, 14.582], [0.329, 2.278, 17.015], [0.76, 6.773, 14.372], [3.4, 3.179, 19.019], [5.301, 9.446, 17.766], [7.623, 5.834, 17.627], [1.083, 2.325, 14.99], [2.925, 0.514, 12.582], [7.588, 0.597, 13.859], [8.455, 2.007, 19.955], [2.897, 0.213, 18.697], [1.059, 8.244, 16.656], [6.132, 0.364, 18.786], [7.974, 2.946, 17.291], [0.741, 7.328, 19.551], [10.264, 5.97, 16.949], [3.376, 8.127, 20.057], [2.508, 5.688, 18.316], [9.77, 9.646, 14.62], [8.624, 6.274, 16.496], [1.095, 4.888, 12.335], [0.857, 5.367, 13.692], [4.712, 7.782, 13.479], [6.418, 8.958, 9.437], [1.623, 5.952, 16.486]]}, "structure_after_r2SCAN": {"cell_angstrom": [10.5, 10.5, 30.0], "elements": "O Si O Si O O O O O O Si O Si O O O O Si O Si O O O Si O O Si O O O O Si Si Si O O Si O Si O O O O O O O Si Si Si O Si O Si Si O Si O O O O Si O Si Si O O O O O O Si O O Hf O O O O O O O Hf O O Hf O O Hf Hf Hf Hf O O O O O Hf O O O O O Hf O Hf Hf Hf O Hf O Hf Hf O O O Hf O Hf Hf O O O O Hf O O O O O O Hf O O Hf O O Hf O O Hf Hf O O O O O O U O O O U O U U O O O O O O O O O O O Be O Be U O U", "tags": "1000110001011011010110111001100111110001110011100010011110000100000001001121121222111222111222112121122121211221121121122122122221122211211222111111111111111111111111111111", "positions_angstrom": [[1.045, 3.377, 10.185], [8.499, 0.38, 6.509], [6.005, 5.307, 8.101], [9.253, 5.872, 7.044], [3.755, 9.395, 12.364], [7.056, 3.917, 10.006], [2.183, 1.842, 8.29], [8.112, 10.235, 7.952], [0.698, 2.908, 6.369], [9.98, 8.577, 10.267], [9.8, 2.844, 7.216], [7.809, 6.983, 10.47], [0.973, 1.956, 9.412], [5.594, 0.103, 7.482], [2.479, 5.571, 10.218], [1.004, 9.379, 12.318], [1.512, 9.627, 7.958], [6.324, 7.648, 10.36], [10.091, 1.973, 8.553], [9.335, 7.089, 9.89], [4.584, 3.389, 9.952], [7.318, 10.379, 5.497], [6.306, 1.043, 9.77], [5.159, 1.942, 10.572], [8.483, 2.524, 11.881], [7.854, 5.862, 6.212], [1.434, 7.113, 6.195], [9.203, 0.052, 11.875], [2.827, 8.171, 9.914], [1.994, 0.681, 5.929], [9.397, 4.352, 7.582], [-0.028, 9.866, 11.146], [8.725, 1.258, 12.868], [1.082, 4.909, 10.788], [5.434, 5.82, 13.943], [3.523, 6.852, 12.211], [5.011, 2.874, 6.294], [5.503, 6.865, 5.994], [4.252, 7.87, 6.002], [5.947, 8.027, 11.879], [7.641, 5.093, 15.281], [0.86, 0.614, 10.416], [9.069, 6.907, 8.307], [4.816, 9.271, 5.286], [10.323, 5.882, 10.329], [5.004, 6.694, 10.008], [7.064, 5.672, 13.87], [2.5, 8.381, 8.35], [2.096, 2.129, 6.685], [8.59, 2.023, 6.486], [3.465, 6.797, 10.583], [5.71, 4.23, 5.713], [5.738, 3.947, 8.977], [4.538, 3.514, 19.646], [5.927, 2.519, 11.902], [7.213, 3.48, 11.584], [6.924, 10.143, 16.255], [1.685, 7.072, 7.814], [0.053, 6.23, 6.076], [9.991, 10.393, 6.203], [1.025, 9.971, 6.428], [2.52, 2.297, 16.25], [6.66, 10.376, 8.664], [6.28, 5.552, 6.5], [3.852, 8.416, 7.468], [5.303, 1.534, 5.412], [3.381, 3.003, 6.26], [5.571, 2.79, 7.838], [1.128, 8.597, 5.6], [9.886, 1.773, 13.923], [5.718, 0.02, 5.859], [2.946, 6.941, 5.509], [5.717, 7.718, 18.752], [6.274, 0.67, 20.501], [6.122, 8.709, 22.791], [7.557, 7.218, 13.825], [4.524, 10.064, 20.962], [6.119, 3.462, 22.792], [5.488, 2.456, 20.345], [7.872, 3.136, 24.603], [7.871, 8.387, 24.604], [4.369, 4.576, 23.086], [5.418, 4.318, 18.499], [8.4, 7.097, 19.456], [9.716, 7.95, 18.123], [9.62, 8.71, 22.787], [0.878, 0.694, 24.55], [7.87, 9.825, 23.077], [7.764, 8.883, 14.966], [2.726, 9.517, 20.368], [1.922, 1.632, 18.214], [9.623, 0.735, 22.596], [4.372, 0.694, 24.55], [2.618, 3.463, 22.793], [5.864, 9.369, 14.025], [7.834, 9.896, 20.99], [4.372, 9.824, 23.078], [4.284, 1.072, 13.645], [0.868, 3.134, 24.61], [5.537, 2.824, 15.428], [2.844, 8.257, 14.602], [6.121, 5.986, 22.601], [2.62, 7.24, 24.182], [7.726, 4.98, 20.813], [2.62, 1.987, 24.178], [6.668, 6.027, 19.417], [9.621, 1.989, 24.178], [5.336, 7.802, 15.919], [9.619, 5.657, 20.419], [0.866, 8.387, 24.604], [0.87, 4.574, 23.085], [6.461, 3.97, 16.708], [2.953, 5.917, 16.024], [2.623, 0.74, 22.59], [0.841, 9.766, 20.979], [2.39, 5.871, 20.254], [4.366, 3.134, 24.606], [9.609, 0.217, 20.445], [5.782, 0.952, 14.971], [9.624, 3.459, 22.791], [7.863, 0.697, 24.548], [1.925, 2.156, 12.987], [0.877, 5.946, 24.554], [0.869, 9.826, 23.077], [9.646, 4.273, 19.008], [2.625, 5.99, 22.598], [2.619, 8.714, 22.796], [9.62, 5.986, 22.6], [7.872, 5.946, 24.556], [1.663, 0.187, 14.65], [9.236, 2.53, 18.433], [6.119, 0.736, 22.592], [4.372, 8.383, 24.604], [6.121, 7.238, 24.182], [0.88, 4.83, 21.018], [3.832, 1.09, 10.782], [9.621, 7.242, 24.18], [9.604, 9.759, 18.684], [0.832, 4.242, 14.982], [6.118, 1.988, 24.176], [7.872, 4.576, 23.083], [4.371, 5.943, 24.56], [4.411, -0.009, 16.205], [4.121, 4.749, 20.661], [0.362, 1.637, 19.486], [7.385, 4.753, 12.575], [8.364, 7.722, 16.494], [0.983, 8.644, 14.57], [0.151, 1.969, 16.939], [0.598, 6.64, 14.39], [3.251, 2.737, 19.067], [5.218, 9.133, 17.391], [7.341, 5.608, 17.634], [1.034, 2.185, 15.013], [2.794, 0.488, 12.506], [7.539, 0.736, 13.821], [8.163, 1.61, 19.831], [2.63, -0.148, 18.57], [0.833, 8.063, 16.656], [5.741, 0.018, 18.654], [7.757, 2.682, 17.128], [0.476, 6.896, 19.348], [9.895, 5.795, 16.912], [3.067, 7.686, 19.944], [2.217, 5.112, 18.402], [9.673, 9.361, 14.568], [8.283, 6.102, 16.484], [1.029, 4.847, 12.362], [0.797, 5.233, 13.749], [4.8, 7.78, 13.559], [6.398, 8.937, 9.391], [1.3, 5.789, 16.696]]}, "run_times": ["melt and quench of 2 cells with the learned potential PET-MAD, 64 runs (172 atoms): 2,895 to 4,950 s each on 4 vCPUs (AMD EPYC, Intel Xeon).", "r²SCAN relaxation, 128 runs (172 atoms): 465 to 4,455 s each on 16 vCPUs (AMD EPYC, Intel Xeon).", "HSE06 single point, 4 runs (172 atoms): 569 to 924 s each on 16 vCPUs (AMD EPYC)."]}